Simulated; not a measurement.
{"series": "Core levels after a step on α-cristobalite SiO₂(101) with 4.9 single silanols per nm²: first Hf(NEt₂)₄ binds at O–H and loses NEt₂ as HNEt₂; and in this step HY replaces the grafted group's NEt₂ with Y, releasing HNEt₂", "what_changes": "the molecule HY", "about": "These values are gathered from the members' own records, and the series may have further members that aren't given here. A pair of members is compared in the methods that have both. The methods disagree on it if two put it in opposite orders, each by more than any stated margin, and it's otherwise too close to tell if one is within that margin. Signs are counted likewise. A percentage is null where the mean size is within the margin. Agreement between methods doesn't show that they're right.", "quantities": [{"quantity": "Hf 4f7/2 binding energy from the clean face's vacuum level, in eV", "methods_and_checks": ["Plane-wave PAW DFT in VASP 6.6.1, as the difference of total energies with and without a core hole, corrected on a surface for the hole's periodic images. Each functional takes the same structure, which r²SCAN+rVV10 in our DFT code relaxed, mostly from a learned potential's proposal. Each element's binding energies are tied to one measured line, so the functionals' agreement on their size shows little, and it's their changes between members that test them. The runs have a frozen core, and on our test molecules r²SCAN's 2p shifts of Al, Si, P and S were on average 6 to 7% larger than all-electron PySCF's, by up to 0.6 eV, and some metals' were off by as large a share or more. A small shift whose initial- and final-state parts nearly cancel can be off by a larger one. A member with unlike atoms of an element gives the sort that its note names. Unless the quantity names an element, that atom can be of another element from one member to the next, as the one that binds comes first. Outside metals each face has its own zero, its vacuum level, so a change of binding energy between faces includes that of their potentials, and spectra wouldn't show it as it stands. Members can differ in their site and coverage, and their own records have the known errors."], "members": [{"member": "H₂O", "note": "4f7/2 of Hf in C8H21HfN2O, bonded to O and 2 N, and to 2 O of the surface; its sort is unchecked against measurements", "r²SCAN": 21.09, "HSE06": 21.1, "PBEsol": 20.78}, {"member": "H₂S", "note": "4f7/2 of Hf in C8H21HfN2S, bonded to 2 N and S, and to 2 O of the surface; its sort is unchecked against measurements", "r²SCAN": 20.98, "HSE06": 20.97, "PBEsol": 20.67}, {"member": "NH₃", "note": "4f7/2 of Hf in C8H22HfN3, bonded to 3 N, and to 2 O of the surface; its sort is unchecked against measurements", "r²SCAN": 20.99, "HSE06": 20.99, "PBEsol": 20.68}], "agreement": {"margin": 0.1, "all methods": {"on_each_member's_sign": {"agree": 3, "disagree": 0}, "on_each_pair's_order": {"agree": 1, "disagree": 0, "too_close_to_tell": 2}}, "HSE06 against r²SCAN": {"on_each_member's_sign": {"agree": 3, "disagree": 0}, "on_each_pair's_order": {"agree": 1, "disagree": 0, "too_close_to_tell": 2}, "mean_difference": 0.0, "mean_absolute_difference_as_percent_of_the_mean_size": 0.0, "mean_absolute_difference_in_changes_between_members_as_percent_of_their_mean_size": null}, "PBEsol against r²SCAN": {"on_each_member's_sign": {"agree": 3, "disagree": 0}, "on_each_pair's_order": {"agree": 1, "disagree": 0, "too_close_to_tell": 2}, "mean_difference": -0.31, "mean_absolute_difference_as_percent_of_the_mean_size": 1.5, "mean_absolute_difference_in_changes_between_members_as_percent_of_their_mean_size": null}}}, {"quantity": "N 1s binding energy from the clean face's vacuum level, in eV", "methods_and_checks": ["Plane-wave PAW DFT in VASP 6.6.1, as the difference of total energies with and without a core hole, corrected on a surface for the hole's periodic images. Each functional takes the same structure, which r²SCAN+rVV10 in our DFT code relaxed, mostly from a learned potential's proposal. Each element's binding energies are tied to one measured line, so the functionals' agreement on their size shows little, and it's their changes between members that test them. The runs have a frozen core, and on our test molecules r²SCAN's 2p shifts of Al, Si, P and S were on average 6 to 7% larger than all-electron PySCF's, by up to 0.6 eV, and some metals' were off by as large a share or more. A small shift whose initial- and final-state parts nearly cancel can be off by a larger one. A member with unlike atoms of an element gives the sort that its note names. Unless the quantity names an element, that atom can be of another element from one member to the next, as the one that binds comes first. Outside metals each face has its own zero, its vacuum level, so a change of binding energy between faces includes that of their potentials, and spectra wouldn't show it as it stands. Members can differ in their site and coverage, and their own records have the known errors."], "members": [{"member": "H₂O", "note": "1s of N in C8H21HfN2O, bonded to 2 C and Hf; its sort is unchecked against measurements", "r²SCAN": 402.57, "HSE06": 402.62, "PBEsol": 402.76}, {"member": "H₂S", "note": "1s of N in C8H21HfN2S, bonded to 2 C and Hf; its sort is unchecked against measurements", "r²SCAN": 402.59, "HSE06": 402.64, "PBEsol": 402.8}, {"member": "NH₃", "note": "1s of N in C8H22HfN3, bonded to 2 H and Hf; its sort is unchecked against measurements", "r²SCAN": 403.38, "HSE06": 403.41, "PBEsol": 403.42}], "agreement": {"margin": 0.1, "all methods": {"on_each_member's_sign": {"agree": 3, "disagree": 0}, "on_each_pair's_order": {"agree": 2, "disagree": 0, "too_close_to_tell": 1}}, "HSE06 against r²SCAN": {"on_each_member's_sign": {"agree": 3, "disagree": 0}, "on_each_pair's_order": {"agree": 2, "disagree": 0, "too_close_to_tell": 1}, "mean_difference": 0.0433, "mean_absolute_difference_as_percent_of_the_mean_size": 0.0, "mean_absolute_difference_in_changes_between_members_as_percent_of_their_mean_size": 2.5}, "PBEsol against r²SCAN": {"on_each_member's_sign": {"agree": 3, "disagree": 0}, "on_each_pair's_order": {"agree": 2, "disagree": 0, "too_close_to_tell": 1}, "mean_difference": 0.147, "mean_absolute_difference_as_percent_of_the_mean_size": 0.0, "mean_absolute_difference_in_changes_between_members_as_percent_of_their_mean_size": 21.0}}}, {"quantity": "C 1s binding energy from the clean face's vacuum level, in eV", "methods_and_checks": ["Plane-wave PAW DFT in VASP 6.6.1, as the difference of total energies with and without a core hole, corrected on a surface for the hole's periodic images. Each functional takes the same structure, which r²SCAN+rVV10 in our DFT code relaxed, mostly from a learned potential's proposal. Each element's binding energies are tied to one measured line, so the functionals' agreement on their size shows little, and it's their changes between members that test them. The runs have a frozen core, and on our test molecules r²SCAN's 2p shifts of Al, Si, P and S were on average 6 to 7% larger than all-electron PySCF's, by up to 0.6 eV, and some metals' were off by as large a share or more. A small shift whose initial- and final-state parts nearly cancel can be off by a larger one. A member with unlike atoms of an element gives the sort that its note names. Unless the quantity names an element, that atom can be of another element from one member to the next, as the one that binds comes first. Outside metals each face has its own zero, its vacuum level, so a change of binding energy between faces includes that of their potentials, and spectra wouldn't show it as it stands. Members can differ in their site and coverage, and their own records have the known errors."], "members": [{"member": "H₂O", "note": "1s of C in C8H21HfN2O, bonded to 2 H, N and C; its sort is unchecked against measurements", "r²SCAN": 290.54, "HSE06": 290.58, "PBEsol": 290.55}, {"member": "H₂S", "note": "1s of C in C8H21HfN2S, bonded to 2 H, N and C; its sort is unchecked against measurements", "r²SCAN": 290.49, "HSE06": 290.53, "PBEsol": 290.51}, {"member": "NH₃", "note": "1s of C in C8H22HfN3, bonded to 2 H, N and C; its sort is unchecked against measurements", "r²SCAN": 290.75, "HSE06": 290.78, "PBEsol": 290.77}], "agreement": {"margin": 0.1, "all methods": {"on_each_member's_sign": {"agree": 3, "disagree": 0}, "on_each_pair's_order": {"agree": 2, "disagree": 0, "too_close_to_tell": 1}}, "HSE06 against r²SCAN": {"on_each_member's_sign": {"agree": 3, "disagree": 0}, "on_each_pair's_order": {"agree": 2, "disagree": 0, "too_close_to_tell": 1}, "mean_difference": 0.0367, "mean_absolute_difference_as_percent_of_the_mean_size": 0.0, "mean_absolute_difference_in_changes_between_members_as_percent_of_their_mean_size": 3.8}, "PBEsol against r²SCAN": {"on_each_member's_sign": {"agree": 3, "disagree": 0}, "on_each_pair's_order": {"agree": 2, "disagree": 0, "too_close_to_tell": 1}, "mean_difference": 0.0167, "mean_absolute_difference_as_percent_of_the_mean_size": 0.0, "mean_absolute_difference_in_changes_between_members_as_percent_of_their_mean_size": 3.8}}}, {"quantity": "shift from the substrate's own line, of a surface atom that the species has changed, in eV", "methods_and_checks": ["Plane-wave PAW DFT in VASP 6.6.1, as the difference of total energies with and without a core hole, corrected on a surface for the hole's periodic images. Each functional takes the same structure, which r²SCAN+rVV10 in our DFT code relaxed, mostly from a learned potential's proposal. Each element's binding energies are tied to one measured line, so the functionals' agreement on their size shows little, and it's their changes between members that test them. The runs have a frozen core, and on our test molecules r²SCAN's 2p shifts of Al, Si, P and S were on average 6 to 7% larger than all-electron PySCF's, by up to 0.6 eV, and some metals' were off by as large a share or more. A small shift whose initial- and final-state parts nearly cancel can be off by a larger one. A member with unlike atoms of an element gives the sort that its note names. Unless the quantity names an element, that atom can be of another element from one member to the next, as the one that binds comes first. Outside metals each face has its own zero, its vacuum level, so a change of binding energy between faces includes that of their potentials, and spectra wouldn't show it as it stands. Members can differ in their site and coverage, and their own records have the known errors."], "members": [{"member": "H₂O", "note": "1s of surface O bonded to Si, and to Hf of the species; its sort is unchecked against measurements", "r²SCAN": -1.59, "HSE06": -1.58, "PBEsol": -1.53}, {"member": "H₂S", "note": "1s of surface O bonded to Si, and to Hf of the species; its sort is unchecked against measurements", "r²SCAN": -1.6, "HSE06": -1.61, "PBEsol": -1.54}, {"member": "NH₃", "note": "1s of surface O bonded to Si, and to Hf of the species; its sort is unchecked against measurements", "r²SCAN": -1.61, "HSE06": -1.6, "PBEsol": -1.54}], "agreement": {"margin": 0.1, "all methods": {"on_each_member's_sign": {"agree": 3, "disagree": 0}, "on_each_pair's_order": {"agree": 0, "disagree": 0, "too_close_to_tell": 3}}, "HSE06 against r²SCAN": {"on_each_member's_sign": {"agree": 3, "disagree": 0}, "on_each_pair's_order": {"agree": 0, "disagree": 0, "too_close_to_tell": 3}, "mean_difference": 0.00333, "mean_absolute_difference_as_percent_of_the_mean_size": 0.6, "mean_absolute_difference_in_changes_between_members_as_percent_of_their_mean_size": null}, "PBEsol against r²SCAN": {"on_each_member's_sign": {"agree": 3, "disagree": 0}, "on_each_pair's_order": {"agree": 0, "disagree": 0, "too_close_to_tell": 3}, "mean_difference": 0.0633, "mean_absolute_difference_as_percent_of_the_mean_size": 4.0, "mean_absolute_difference_in_changes_between_members_as_percent_of_their_mean_size": null}}}]}